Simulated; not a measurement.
{"material": "amorphous Hf₆₅Ti₁₉La₁₆ oxide", "nominal_atomic_percent": {"Hf": 22.26, "La": 5.48, "O": 65.75, "Ti": 6.51}, "how_its_cells_were_made": "The learned potential PET-MAD-S 1.6 cooled 6 melts of about 99 atoms (starting temperature 4300 to 4500 K) at 94 to 99 K/ps, with its pressure corrected to DFT's, to 45% of their starting temperature, and then to 300 K in a few ps. VASP, in r²SCAN+rVV10 without spin, then relaxed each glass's atoms and volume at 0 K. Springs kept the hot anions from pairing. So fast a quench leaves more disorder than a real glass has, and the composition may really crystallise or unmix.", "cell": "Number 2 of 6. One cell's values scatter about the glass's.", "atoms_in_the_cell": {"Hf": 22, "La": 6, "O": 67, "Ti": 7}, "structure": {"method": "A learned potential's quench, last relaxed in r²SCAN+rVV10 by our DFT code.", "cubic_cell_side_angstrom": 11.01, "positions_angstrom": {"Hf": [[0.29, 0.16, 4.27], [10.86, 3.91, 9.12], [8.91, 4.57, 1.62], [0.8, 2.45, 6.36], [3.83, 5.46, 4.42], [0.09, 4.45, 4.01], [8.08, 0.91, 2.12], [2.06, 9.77, 7.7], [8.47, 1.98, 9.84], [8.71, 9.12, 4.05], [8.11, 8.85, 9.25], [2.73, 2.42, 3.58], [3.44, 4.69, 8.08], [3.14, 9.99, 4.49], [10.78, 10.75, 10.09], [4.94, 10.48, 9.21], [9.53, 10.59, 6.96], [6.25, 0.08, 4.76], [0.76, 7.64, 2.85], [6.57, 5.61, 9.74], [0.37, 2.46, 0.72], [4.03, 1.57, 6.46]], "La": [[6.98, 3.29, 7.16], [3.18, 4.7, 0.62], [4.93, 7.8, 6.86], [1.03, 7.32, 9.98], [10.41, 6.9, 6.66], [2.75, 10.89, 0.93]], "O": [[7.79, 2.89, 1.67], [4.11, 1.04, 10.42], [1.89, 0.25, 5.87], [4.45, 5.93, 2.39], [7.74, 6.95, 8.98], [1.08, 4.08, 10.73], [8.4, 7.49, 5.21], [2.3, 2.51, 1.54], [7.91, 4.94, 5.95], [0.71, 2.36, 4.21], [10.59, 3.53, 2.21], [4.22, 0.89, 4.49], [9.54, 3.62, 10.83], [8.86, 11.0, 8.95], [2.99, 7.37, 3.89], [3.79, 8.95, 8.58], [1.28, 9.35, 3.68], [10.3, 1.14, 5.91], [9.12, 0.86, 0.42], [10.61, 5.8, 8.74], [5.13, 3.06, 1.22], [7.01, 3.63, 9.77], [0.27, 10.79, 8.03], [6.8, 1.77, 3.65], [9.19, 5.04, 3.61], [2.77, 5.86, 9.53], [2.19, 7.47, 1.32], [0.32, 6.47, 4.33], [3.34, 5.75, 6.34], [5.36, 5.66, 8.17], [6.05, 1.24, 6.39], [6.43, 9.46, 8.36], [4.25, 3.67, 9.82], [10.34, 9.54, 5.3], [9.19, 2.9, 8.19], [4.61, 3.57, 3.86], [10.45, 6.48, 1.33], [2.1, 0.52, 3.24], [1.55, 3.45, 8.01], [10.05, 8.72, 2.47], [5.64, 8.07, 2.2], [1.57, 9.79, 10.01], [5.72, 6.23, 4.84], [9.57, 0.2, 3.27], [1.02, 8.05, 7.83], [4.79, 9.57, 0.02], [2.15, 4.54, 3.46], [7.9, 6.04, 0.55], [7.94, 7.4, 2.65], [3.87, 9.62, 2.57], [7.92, 10.36, 5.59], [6.38, 0.48, 1.06], [7.49, 8.86, 0.33], [9.3, 8.72, 7.68], [6.48, 1.25, 9.37], [3.59, 0.37, 7.93], [2.67, 2.85, 5.65], [0.56, 0.43, 0.86], [10.91, 1.79, 9.79], [5.36, 6.21, 0.14], [4.67, 3.22, 7.31], [6.88, 4.95, 2.79], [2.9, 8.86, 6.12], [10.93, 4.19, 5.97], [5.13, 9.5, 5.08], [7.18, 10.15, 3.03], [9.9, 8.78, 10.59]], "Ti": [[3.76, 7.74, 2.32], [6.31, 6.46, 1.73], [6.12, 9.68, 1.24], [7.61, 5.95, 4.55], [5.33, 2.35, 10.45], [6.09, 3.23, 2.74], [9.11, 7.74, 1.16]]}}, "density": {"method": "The volume that VASP's r²SCAN+rVV10 gave after the learned potential's quench.", "known_error": "It was 4% from the measured density (root mean square) in 45 oxide glasses and dense films.", "g_per_cm3": 7.67}, "thermal_conductivity": {"method": "Calculated by the harmonic theory of Allen and Feldman, in r²SCAN+rVV10 without spin, by our plane-wave PAW DFT code. That relaxed the cell's atoms again at its volume, to 0.003 eV/Å, and found its force constants by perturbation theory, at 500 eV and Γ. They were interpolated to 4×4×4 wavevectors, with the long-ranged forces of the Born charges. A mode's diffusivity sums its couplings to the others by the heat flux, and we gave that sum's delta function a Gaussian's standard deviation of 1.1 meV, which is four spacings of the lower half of the modes. The modes have Bose–Einstein statistics, and the structure is frozen at every temperature. Anharmonicity, the long free paths of sound waves, any electrons' heat and a film's interfaces are left out.", "known_error": "It usually reads low, and it failed its check on films. For about 55 bulk oxide glasses at room temperature, it gave a median 0.8 of the measured value, and 0.65 to 1.1 for eight in ten. About a quarter of those were measured as diffusivities, which we multiplied by our own heat capacities. For 19 oxide and nitride films the median was 0.8 too, but that range was 0.5 to 1.6, and it predicted the changes between one laboratory's films no better than assuming none. In–Zn and In–Ga–Zn oxides read 0.45 to 0.75, and no oxide of Hf or Zr could be checked. Other temperatures are nearly unchecked, and the cold values can be much lower still, as Si₃N₄'s was at 100 K.", "at_300_k_w_per_m_k": 0.751, "along_x_y_and_z_at_300_k_w_per_m_k": [0.803, 0.735, 0.715], "by_temperature_w_per_m_k": {"100 K": 0.358, "150 K": 0.498, "200 K": 0.609, "250 K": 0.691, "300 K": 0.751, "400 K": 0.826, "500 K": 0.868, "600 K": 0.894}}, "dielectric_response": {"method": "Perturbation theory in r²SCAN+rVV10 by our DFT code, on a shifted 2×2×2 mesh, with the ions' part from the harmonic modes at Γ. One soft mode can dominate that part in a cell.", "known_error": "These weren't themselves checked against measurements. In 356 oxide cells both constants were a median 2% above those of a method in VASP, whose static constant erred by about 25% against measured oxides. That one was 1.6 to 1.8 times too high for five of nine films with much La or Zr, and only 0.4 to 0.6 of the four highest measured constants, those of Nb₂O₅, SrTa₂O₆, LaLuO₃ and a bismuth borate.", "electronic_dielectric_constant": 4.4, "static_dielectric_constant": 19.3, "mean_born_charges_e": {"Hf": 4.92, "La": 4.35, "O": -2.48, "Ti": 4.58}}, "run_times": ["r²SCAN+rVV10 relaxation, perturbation theory with a field and Allen–Feldman sums in our DFT code (102 atoms): 871 s on 16 vCPUs (AMD EPYC)."]}